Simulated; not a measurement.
{"formula": "Y2(CO3)3", "space_group": "I2_13", "property": "band gap", "method": {"name": "HSE06, without phonons or spin–orbit coupling, but for the values that name the coupling", "program": "dft"}, "notes": ["HSE06's band edges were sought on its k-mesh, at points where the ground state's bands lie at or near their edges, and where its own levels pointed to a narrower gap. So a place that symmetry doesn't fix is usually taken from those bands, and is only rough.", "Coordinates of k are in the reciprocal axes of the conventional cell."], "structure": {"cell": {"a": 9.12}, "sites": [["Y", "8a", 0.0281, 0.0281, 0.0281], ["C", "12b", 0.3371, 0, 0.25], ["O", "12b", 0.4778, 0, 0.25], ["O", "24c", 0.0032, 0.3723, 0.2694]], "relaxed_in": "r²SCAN", "starting_structure": "a guess, made by putting other elements into another crystal's structure, and relaxing or resizing it with learned potentials"}, "values": {"band_gap_eV": 7.73, "gap_type": "indirect", "valence_top_at": "H", "conduction_bottom_at": "near k = (0.17, 0.06, 0.11)", "least_direct_gap_eV": 7.79, "least_direct_gap_at": "near k = (0.56, 0, 0)", "band_gap_with_spin_orbit_eV": 7.72}, "ground_state": {"method": "r²SCAN", "program": "dft", "energy_above_hull_meV_per_atom": 0, "band_gap_eV": 6.45, "magnetic_order": "none"}, "notes_on_the_results": {"notes": ["The gap with spin–orbit coupling is HSE06's, less the 0.01 eV that the coupling takes from the gap in r²SCAN on this structure."], "on_the_method": {"known_error": "In our tests on 19 crystals other than halides to which it gave over 6 eV, HSE06 missed the measured gap, mostly an edge of absorption, by 0.65 eV on average, and was usually too narrow."}}, "run_times": {"this_property": ["HSE06 single point with band energies (28 atoms, 3×3×3 k-mesh, bands at 5 k-points): 50 s on 16 vCPUs (AMD EPYC).", "r²SCAN+SOC single point with band energies (28 atoms, 3×3×3 k-mesh, with a search for the band edges over many further k-points): 52 s on 16 vCPUs (AMD EPYC).", "Together these used 27 vCPU-minutes.", "Of these, the runs added for a study of the band edges with spin–orbit coupling (methods run: r²SCAN+SOC) used 14 vCPU-minutes.", "A calculation may also rest on runs that weren't added for it."]}}